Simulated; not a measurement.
{"formula": "Mg5Rh6Ge", "space_group": "Immm", "property": "plasma frequency and Fermi velocity", "method": {"name": "r²SCAN", "program": "The DFT code and BoltzTraP2 26.3.1", "known_error": "In our tests on 28 metals, its plasma frequencies missed the measured ones by 13% in the median and were mostly too high, most of all in the magnets Fe and FeSn, at 1.7 and 2.6 times the measured."}, "notes": ["BoltzTraP2 interpolated the bands from 4063 irreducible k-points. The sums over the Fermi surface are at 300 K, without spin–orbit coupling. The plasma frequency is Drude's, unscreened. All electrons are taken to have one mean free path λ, which isn't calculated. Correlations that make electrons heavier are left out."], "values": {"plasma_frequency_eV": 5.31, "rms_fermi_velocity_1e5_m_per_s": 6.57, "resistivity_times_mean_free_path_1e-16_ohm_m2": 11.8, "lowest_plasma_frequency_eV": 5.24, "highest_plasma_frequency_eV": 5.39, "resistivity_times_mean_free_path_along_best_axis_1e-16_ohm_m2": 11.6, "resistivity_times_mean_free_path_along_worst_axis_1e-16_ohm_m2": 12.1}, "structure": {"cell": {"a": 4.336, "b": 6.152, "c": 12.989}, "sites": [["Mg", "2a", 0, 0, 0], ["Mg", "4i", 0, 0, 0.3261], ["Mg", "4j", 0.5, 0, 0.1649], ["Rh", "4h", 0, 0.2333, 0.5], ["Rh", "8l", 0, 0.2586, 0.1608], ["Ge", "2d", 0.5, 0, 0.5]], "relaxed_in": "r²SCAN", "starting_structure": "a calculated one from the Alexandria database"}, "ground_state": {"method": "r²SCAN", "program": "dft", "energy_above_hull_meV_per_atom": 0, "magnetic_order": "none"}, "notes_on_the_results": {"notes": ["The plasma frequency is 5.39 eV along a, 5.31 along b and 5.24 along c, with a root mean square of 5.31. On their own k-mesh, these sums have 0.36 states per eV and atom at the Fermi level.", "The resistivity times λ is 11.6 × 10⁻¹⁶ Ω m² along a, 11.8 along b and 12.1 along c, with a harmonic mean of 11.8."]}, "run_times": {"this_property": ["r²SCAN single point with band energies, 13 runs (12 atoms, 243 k-points): from 9 s (bands at 77 k-points) to 24 s (bands at 1,016 k-points) on 16 vCPUs (AMD EPYC), summing to 3.7 min.", "BoltzTraP2, band interpolation and Boltzmann transport, 4 runs (12 atoms, 7 bands): from 8 s (484 irreducible k-points) to 12 s (1,331 irreducible k-points) on 4 vCPUs (AMD EPYC), summing to 38 s.", "BoltzTraP2, band interpolation and Boltzmann transport (12 atoms, 7 bands, 4,063 irreducible k-points): 67 s on 32 vCPUs (AMD EPYC).", "Together these used 97 vCPU-minutes."]}}